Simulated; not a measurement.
{"formula": "RhPSe", "space_group": "P2_13", "property": "Seebeck coefficient against doping and temperature", "of": {"carriers": "holes"}, "method": {"name": "Boltzmann equation at a constant relaxation time, on r²SCAN's bands with spin–orbit coupling", "program": "The DFT code and BoltzTraP2 26.3.1"}, "notes": ["BoltzTraP2 interpolated the bands from 383 k-points that symmetry leaves distinct, and misses further points near the edges by about 2 meV.", "Each mass is that of one parabolic band with as many holes and the same conductivity or Seebeck coefficient. Those are of the holes alone, and count the undoped crystal's own among them.", "While one sign of carrier conducts, the coefficient depends on how the relaxation time changes with energy, and not on its length. The second set of values has scattering in proportion to the density of states, which in doped crystals missed measurements by more, nearly always falling short, and sometimes had the wrong sign.", "The highest power factor is sought among the dopings of 10¹⁷ to 10²¹ per cm³ that give the coefficient the carriers' own sign, and leave the Fermi level within 0.5 eV of the gap.", "Doping only moves the Fermi level in the static crystal's bands, which is crude at 10²¹ per cm³. Phonon drag and polarons are left out, and whether the crystal can be so doped or so heated isn't calculated.", "The remaining notes are on the crystal's structure and ground state.", "A real form can lie above another if it is made at high pressure or temperature. DFT can also misrank two forms, as r²SCAN puts rutile above anatase, and hcp Co above bcc.", "The gap in r²SCAN is typically 20 to 30% too narrow, by our tests."], "caution": "Some of these results are doubtful; see the notes after them.", "structure": {"cell": {"a": 5.826}, "sites": [["Rh", "4a", 0.0138, 0.0138, 0.0138], ["P", "4a", 0.6135, 0.6135, 0.6135], ["Se", "4a", 0.3847, 0.3847, 0.3847]], "relaxed_in": "r²SCAN", "starting_structure": "a calculated one from the Materials Project"}, "values": {"net_doping_per_cm3": [1e+18, 1e+19, 1e+20, 1e+21], "seebeck_coefficient_microvolt_per_K": {"300 K": [578, 381, 198, 60], "600 K": [677, 479, 284, 118], "900 K": [714, 537, 340, 160]}, "seebeck_coefficient_with_scattering_by_density_of_states_microvolt_per_K": {"300 K": [492, 298, 130, 20], "600 K": [602, 404, 214, 56], "900 K": [654, 463, 268, 92]}, "conductivity_over_relaxation_time_1e18_per_ohm_m_s": {"300 K": [0.067, 0.67, 6.5, 49], "600 K": [0.056, 0.56, 5.5, 44], "900 K": [0.047, 0.46, 4.5, 38]}, "undoped_seebeck_coefficient_microvolt_per_K": {"900 K": 385}, "undoped_seebeck_coefficient_with_scattering_by_density_of_states_microvolt_per_K": {"900 K": 652}, "undoped_conductivity_over_relaxation_time_1e18_per_ohm_m_s": {"900 K": 0.011}, "undoped_carriers_of_each_sign_per_cm3": {"900 K": 1.7e+17}, "fermi_level_below_the_valence_band_top_eV": {"300 K": [-0.1, -0.04, 0.03, 0.16], "600 K": [-0.27, -0.15, -0.03, 0.14], "900 K": [-0.47, -0.29, -0.11, 0.1]}, "conductivity_mass_in_electron_masses": {"300 K": [0.42, 0.42, 0.43, 0.58], "600 K": [0.5, 0.5, 0.52, 0.64], "900 K": [0.62, 0.62, 0.63, 0.74]}, "seebeck_mass_in_electron_masses": {"300 K": [1.9, 1.9, 2.0, 2.0], "600 K": [2.1, 2.1, 2.1, 2.2], "900 K": [2.2, 2.2, 2.2, 2.2]}, "highest_power_factor_over_relaxation_time_1e10_W_per_m_K2_s": {"300 K": 28, "600 K": 64, "900 K": 98}, "doping_at_that_power_factor_per_cm3": {"300 K": 2e+20, "600 K": 6e+20, "900 K": 1e+21}, "seebeck_coefficient_at_that_power_factor_microvolt_per_K": {"300 K": 146, "600 K": 153, "900 K": 163}, "gap_of_these_bands_eV": 1.34}, "ground_state": {"method": "r²SCAN", "program": "dft", "energy_above_hull_meV_per_atom": 20, "magnetic_order": "none"}, "notes_on_the_results": {"notes": ["The undoped crystal's own electrons and holes change the coefficient by 10 μV/K or more up to 10¹⁸ per cm³ at 900 K, and the second set's often at heavier doping and lower temperature too. Those values hang on the gap, and on giving electrons and holes the same relaxation time. r²SCAN usually makes a gap too narrow. HSE06 gives these bands a gap of 1.79 eV.", "The bands have a gap of 1.34 eV, against a gap of 1.37 eV without spin–orbit coupling.", "Within 0.3 eV of their top, the valence bands have maxima at a point near k = (0.4, 0, 0.38) (12 valleys, with one spin), at a point near k = (0.4, 0, 0.38) (12 valleys, with one spin, 0.04 eV lower) and at a point near k = (0.5, 0.42, 0) (6 valleys, 0.20 eV lower). Here k is in the reciprocal axes of the conventional cell. Valleys with a barrier of under 15 meV between them count as one. Where the coupling parts the spins, a valley that is named for a point may lie beside it.", "The undoped values hang on the gap, and the coefficient above all on the assumption that electrons and holes have the same relaxation time. At 300 and 600 K the gap is too wide for the sums to give them.", "The remaining notes are on the crystal's structure and ground state.", "The crystal lies 20 meV per atom above another structure of this formula, one from Alexandria in space group Pca2_1."], "on_the_method": {"known_error": "In our only tests with gaps over 1 eV in r²SCAN, on three oxides and TiCoSb, whose gaps reach 2.2 eV, it fell short of all 14 measured coefficients, typically by a third."}}, "run_times": {"this_property": ["r²SCAN+SOC single point with band energies, 5 runs (12 atoms, 54 k-points): from 13 s (bands at 13 k-points) to 75 s (bands at 139 k-points) on 16 vCPUs (AMD EPYC), summing to 3.9 min.", "BoltzTraP2, band interpolation and Boltzmann transport (12 atoms, 24 bands, 383 irreducible k-points): 21 s on 4 vCPUs (AMD EPYC).", "BoltzTraP2, band interpolation and search for valleys (12 atoms, 24 bands, 383 irreducible k-points): 22 s on 4 vCPUs (AMD EPYC).", "Together these used 65 vCPU-minutes."]}}